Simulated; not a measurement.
{"formula": "ZnTe", "space_group": "F-43m", "property": "spin–orbit splittings at the band edges", "method": {"name": "r²SCAN with spin–orbit coupling", "program": "dft", "known_error": "In our tests on 11 semiconductors with no atom heavier than tellurium, r²SCAN's split-off energies were typically 5% under the measured ones (in Carrier and Wei, arXiv:cond-mat/0403409), while its gaps are usually too narrow, and its spin splittings have had only one test against measurement (Sakano et al., arXiv:1205.3005)."}, "notes": ["The bands, and so the gap, were made self-consistent with spin–orbit coupling, with no atom moved.", "The remaining notes are on the crystal's structure and ground state.", "The gap in r²SCAN+rVV10 is typically 20 to 30% too narrow, by our tests.", "With spin–orbit coupling a gap in r²SCAN+rVV10 is usually too narrow, so it needn't be nearer the real one than the gap without."], "values": {"r²SCAN_gap_without_the_coupling_eV": 1.87, "r²SCAN_gap_with_the_coupling_eV": 1.6, "valence_top_at": "Γ", "conduction_bottom_at": "Γ", "valence_split_off_energy_eV": 0.87, "valence_spin_splitting_meV": 0, "conduction_spin_splitting_meV": 0, "conduction_spin_splitting_coefficient_α_eV_Å": "under 0.05"}, "measured": ["The measured band gap is 2.39 eV, at 2 K, taken here to be of the form with space group F-43m (quoted by Camargo-Martínez and Baquero, arXiv:1206.3780, 2012).", "A measured gap includes the effects of vibrations and of spin–orbit coupling, which usually narrow it, and an optical one is lower again by the exciton's binding. Where the gap is indirect, a value that isn't said to be direct or indirect may be the lowest direct gap.", "Measured: band gap 2.26 eV.", "Measured: band gap 2.3 eV (300 K).", "Measured: band gap 2.26 eV (298 K)."], "structure": {"cell": {"a": 6.082}, "sites": [["Zn", "4a", 0, 0, 0], ["Te", "4c", 0.25, 0.25, 0.25]], "relaxed_in": "r²SCAN+rVV10", "starting_structure": "a measured one from the Crystallography Open Database"}, "ground_state": {"method": "r²SCAN+rVV10", "program": "dft", "energy_above_hull_meV_per_atom": 0, "magnetic_order": "none"}, "notes_on_the_results": {"notes": ["Without the coupling, the valence edge at Γ is a threefold level. With it, the edge there is fourfold, counting spins, and a twofold level lies 869 meV lower, which is the split-off energy.", "Without the coupling, the conduction edge isn't a threefold level that lies clear of the other bands, so it gets no split-off energy.", "Spins at the valence edge: the band's two branches lie within 1 meV of each other. At Γ the level is fourfold, or nearly, so no one Rashba coefficient describes it.", "Spins at the conduction edge: the band's two branches lie within 1 meV of each other. Near Γ they have no splitting that is linear in k, or one with a coefficient under 0.05 eV Å."]}, "run_times": {"this_property": ["r²SCAN single point, 2 runs (2 atoms): 2 s (6×6×6 k-mesh) and 2 s (9×9×9 k-mesh) on 4 vCPUs (Intel Xeon).", "r²SCAN single point with band energies, 2 runs (2 atoms, 6×6×6 k-mesh): 2 s (bands at 45 k-points) and 2 s (bands at 9 k-points) on 4 vCPUs (Intel Xeon).", "r²SCAN+SOC single point with band energies (2 atoms, 6×6×6 k-mesh, with a search for the band edges): 29 s on 4 vCPUs (Intel Xeon).", "Together these used 2.5 vCPU-minutes."]}}